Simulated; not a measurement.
{"formula": "Na2NpGeO6", "space_group": "P4_2/m", "property": "relaxed structure and formation energy", "method": {"name": "r²SCAN", "program": "dft", "known_error": "On compounds of Pa to Cm in our tests, with or without rVV10, it missed over 50 measured formation enthalpies by 0.07 to 0.08 eV per atom and 147 volumes by 2.2% on average."}, "notes": ["A learned potential took the relaxation's first steps, and DFT finished it. No distortion of lower symmetry was looked for, except any that an order of spins or orbitals brings, so the crystal may be unstable against one.", "The values with spin–orbit coupling rest on a further run, with no atom moved and the spins started along c. All the others leave it out. With Pa to Cm we haven't tested the coupling's effect on the formation energy against measurement, and it can differ much between functionals and between programs.", "The hull is built from a list of measured and predicted phases of these elements, in the same method. Most of those were relaxed by a learned potential and then loosely by DFT, which in a few left the potential's cell as it was.", "In our tests the cohesive energies of Th to Cm missed by up to 1 eV per atom.", "A label such as Na1 counts that element's sites, in the structure's order.", "The formation energy is relative to bcc Na, α-Np, diamond Ge and O₂ molecules.", "Our list of phases has no other structure of this formula, so none was compared.", "A partly filled 5f shell has several states in r²SCAN, and a calculation can end in one that is up to 0.1 eV per atom above the lowest, with another gap and another ranking of the magnetic orders.", "The moments on neptunium are the spins alone, without the orbital moment, which opposes the spin and is usually as large or larger. The real moments on neptunium, and their order, may be quite different, or they may vanish.", "Neptunium has no stable isotope, so this crystal is radioactive.", "With spin–orbit coupling a gap in r²SCAN is usually too narrow, so it needn't be nearer the real one than the gap without.", "r²SCAN can choose the wrong magnetic order, or give one to a crystal that really has none."], "caution": "Some of these results are doubtful; see the notes after them.", "structure": {"cell": {"a": 5.364, "c": 9.587}, "sites": [["Na", "2c", 0, 0.5, 0], ["Na", "2e", 0, 0, 0.25], ["Np", "2d", 0, 0.5, 0.5], ["Ge", "2f", 0.5, 0.5, 0.25], ["O", "4j", 0.2024, 0.1584, 0], ["O", "8k", 0.2683, 0.3404, 0.3453]], "relaxed_in": "r²SCAN", "before_relaxation": {"source": "a guess, made by putting other elements into another crystal's structure, and relaxing or resizing it with learned potentials", "space_group": "P4_2/m", "cell": {"a": 5.368, "c": 9.558}, "sites": [["Na", "2c", 0, 0.5, 0], ["Na", "2e", 0, 0, 0.25], ["Np", "2d", 0, 0.5, 0.5], ["Ge", "2f", 0.5, 0.5, 0.25], ["O", "4j", 0.2012, 0.16, 0], ["O", "8k", 0.2668, 0.3405, 0.3456]]}}, "values": {"formation_energy_eV_per_atom": -2.447, "energy_above_hull_meV_per_atom": 0, "cohesive_energy_eV_per_atom": 5.19, "band_gap_eV": 1.69, "gap_is_direct": true, "least_direct_gap_eV": 1.69, "density_g_per_cm3": 5.44, "volume_Å3_per_atom": 13.79, "magnetic_order": "ferromagnetic", "kind_of_order_is_decided_in_this_method": false, "net_moment_μB_per_formula_unit": 1.0, "formation_energy_with_spin_orbit_eV_per_atom": -2.467, "band_gap_with_spin_orbit_eV": 1.47, "dimensions_of_bonding": 3, "is_polar": false, "nearest_neighbours_Å": {"Ge–O": 1.76, "Np–O": 1.81, "Na–O": 2.13}, "neighbours": {"Na1": "6 O (2 at 2.13 and 4 at 2.66 Å, the nearest two 180° apart)", "Na2": "8 O (4 at 2.50 and 4 at 2.77 Å) [distorted NaO₈ triangular dodecahedron]", "Np": "6 O (2 at 1.81 and 4 at 2.24 Å, the nearest two 180° apart) [NpO₆ octahedron, uneven bonds, angles 83 to 97°]", "Ge": "4 O at 1.76 Å [GeO₄ tetrahedron, angles 106 to 118°]", "O1": "1 Np at 1.81 Å and 3 Na (1 at 2.13 and 2 at 2.77 Å)", "O2": "1 Ge at 1.76 Å, 1 Np at 2.24 Å and 2 Na at 2.50 and 2.66 Å"}, "shortest_distances_of_other_pairs_Å": {"Na–Na": 3.6, "Na–Np": 3.6, "Na–Ge": 3.6, "Np–Ge": 3.6}, "lowest_mixture_of_other_formulas": [{"formula": "Na2NpO4", "space_group": "Pbam", "share_of_atoms": 0.389, "formation_energy_eV_per_atom": -2.678, "structure_is_by_analogy": true}, {"formula": "Na4Ge9O20", "space_group": "I4_1/a", "share_of_atoms": 0.367, "formation_energy_eV_per_atom": -1.894, "structure_is_from": "the Materials Project"}, {"formula": "Na2Np2O7", "space_group": "C2/m", "share_of_atoms": 0.244, "formation_energy_eV_per_atom": -2.841, "structure_is_by_analogy": true}], "energy_above_that_mixture_meV_per_atom": -17}, "notes_on_the_results": {"notes": ["The lowest orders that were compared lie within 1 meV per magnetic atom of each other, so in this method the crystal would order only below about 10 K, if at all, unless other pairs of spins couple more strongly.", "Through its 6 O, Na1 shares edges with 4 Na and 2 Np, and corners with 2 Np and 4 Ge. Through its 8 O, Na2 shares edges with 6 Na and 4 Np, and corners with 4 Ge. Through its 6 O, Np shares edges with 6 Na, and corners with 2 Na and 4 Ge. Through its 4 O, Ge shares corners with 8 Na and 4 Np.", "The relaxed crystal is itself among the listed phases, one built by analogy with a form of Na₂UGeO₆.", "The magnetic order is undecided, since the lowest states are too close to rank with confidence.", "The band gap is direct, at Γ. Both edges of the gap belong to the majority spin. r²SCAN puts the filled 5f levels of neptunium too high and the empty ones too low, so the real gap may be much wider than r²SCAN's, as it was by 1.5 to 2 eV in our tests of three dioxides."]}, "run_times": {"relaxation_and_ground_state": ["The learned potential PET-OMat, first guess at the structure, which DFT may not use (20 atoms): 10 s on 4 vCPUs (AMD EPYC).", "r²SCAN single point, 5 runs (20 atoms): from 5 s (36 k-points, light settings) to 38 s (36 k-points, spin-polarised) on 4 vCPUs, summing to 82 s.", "r²SCAN single point, 13 runs (spin-polarised): from 12 s (40 atoms, 16 k-points, light settings) to 2.5 min (80 atoms, 8 k-points, light settings) on 16 vCPUs, summing to 10 min.", "r²SCAN relaxation (20 atoms, 36 k-points, spin-polarised, 6 steps): 20 s on 16 vCPUs (AMD EPYC).", "r²SCAN single point with band energies, 3 runs (20 atoms, spin-polarised): from 7 s (36 k-points, bands at 13 k-points) to 39 s (144 k-points, bands at 51 k-points) on 16 vCPUs (AMD EPYC), summing to 63 s.", "r²SCAN+SOC single point with band energies, 2 runs (20 atoms, 36 k-points): 2.3 min (bands at 13 k-points) and 2.4 min (with a search for the band edges over many further k-points) on 16 vCPUs.", "Together these used 4.4 vCPU-hours."]}}